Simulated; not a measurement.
{"formula": "La3Ga2CrO9", "space_group": "P-3m1", "property": "altermagnetism and spin splitting", "method": {"name": "r²SCAN+U (U = 1 eV on Cr)", "program": "dft", "known_error": "Its classing of a given order agreed with a second analysis for all 137 antiferromagnets in our tests, so it is as sure as the calculated order and structure."}, "notes": ["These values belong to the calculated collinear order, which may well not be the real one, and another order would have others.", "The remaining notes are on the crystal's structure and ground state.", "In our tests on oxides, the gap in r²SCAN with a U missed measured ones by 0.5 eV on average, and was about as often too wide as too narrow.", "r²SCAN+U can choose the wrong magnetic order, or give one to a crystal that really has none."], "structure": {"cell": {"a": 5.485, "c": 6.718}, "sites": [["La", "1a", 0, 0, 0], ["La", "2d", "1/3", "2/3", 0.3347], ["Ga", "2d", "1/3", "2/3", 0.8342], ["Cr", "1b", 0, 0, 0.5], ["O", "3e", 0.5, 0, 0], ["O", "6i", 0.1671, 0.8329, 0.6671]], "relaxed_in": "r²SCAN+U (U = 1 eV on Cr)", "starting_structure": "a calculated one from the Alexandria database"}, "values": {"is_altermagnet": false, "largest_spin_moment_within_a_sphere_μB": 2.34}, "ground_state": {"method": "r²SCAN+U", "program": "dft", "energy_above_hull_meV_per_atom": 42, "magnetic_order": "antiferromagnetic"}, "notes_on_the_results": {"notes": ["In the calculated order, spins are opposed in 2/3 of the Cr–Cr pairs at 5.49 Å and in none at 6.72 Å. The real crystal's pattern can be another.", "It isn't an altermagnet, since a translation takes one spin's atoms to the other's, which makes the two spins' bands the same at every k-point. None of the orders that were searched is one."]}}